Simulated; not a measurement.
{"formula": "K3MgNp2O9", "space_group": "P-3m1", "property": "magnetic ground state among collinear orders", "method": {"name": "r²SCAN", "program": "dft", "known_error": "On compounds of Ce, Yb and the actinides in our tests, it told rightly whether a magnet has a net moment or is an antiferromagnet in 29 of 41, and gave moments to 30 of 43 that have no magnetic order."}, "notes": ["The moments are spins alone, and a site's is that within a sphere whose radius is about 0.4 of its atom's shortest bond.", "A partly filled 5f shell has several states in r²SCAN, and a calculation can end in one that is up to 0.1 eV per atom above the lowest, with another gap and another ranking of the magnetic orders.", "The moments on neptunium are the spins alone, without the orbital moment, which opposes the spin and is usually as large or larger. The real moments on neptunium, and their order, may be quite different, or they may vanish.", "r²SCAN can give a metal moments that are too large, or that the real one lacks, and can choose the wrong order."], "caution": "Some of these results are doubtful; see the notes after them.", "structure": {"cell": {"a": 5.859, "c": 7.197}, "sites": [["K", "1a", 0, 0, 0], ["K", "2d", "1/3", "2/3", 0.3417], ["Mg", "1b", 0, 0, 0.5], ["Np", "2d", "1/3", "2/3", 0.8232], ["O", "3e", 0.5, 0, 0], ["O", "6i", 0.1718, 0.8282, 0.6714]], "relaxed_in": "r²SCAN", "starting_structure": "a calculated one from the Alexandria database"}, "values": {"magnetic_order": "antiferromagnetic", "kind_of_order_is_decided_in_this_method": true, "net_moment_μB_per_formula_unit": 0.0, "site_moments_μB": {"Np": [0.53, -0.53]}, "list_of_orders": [{"order": "the ground state's order (spins opposed in all of the Np–Np pairs at 4.23 Å and all at 5.75 Å)", "energy_meV_per_magnetic_atom": -5.0}, {"order": "spins opposed in all of the Np–Np pairs at 4.23 Å and none at 5.75 Å", "energy_meV_per_magnetic_atom": -4.9}, {"order": "spins opposed in 2/3 of the Np–Np pairs at 4.23 Å and 2/3 at 5.75 Å", "energy_meV_per_magnetic_atom": -3.5}, {"order": "spins opposed in 2/3 of the Np–Np pairs at 4.23 Å and 1/3 at 5.75 Å", "energy_meV_per_magnetic_atom": -3.4}, {"order": "parallel spins", "energy_meV_per_magnetic_atom": 0}]}, "ground_state": {"method": "r²SCAN", "program": "dft", "energy_above_hull_meV_per_atom": 58}, "notes_on_the_results": {"notes": ["By their coarse meshes of k-points, the list's energies can be several meV off.", "Spins are opposed in all of the Np–Np pairs at 4.23 Å and in all at 5.75 Å. The spins form alternating (001) layers, 2.5 to 4.7 Å apart. The pairs that O bridges at over 140° are Np–O–Np at 4.23 Å (180°), all opposed.", "This is the lowest state found from 13 collinear starts. The list's distances and energies, per Np, are from rougher runs with fewer k-points, on the structure relaxed from parallel spins. With the full k-points, and relaxed only where that promised a gain, this state lies 5.0 meV per Np below parallel spins. Relaxing this order promised next to no gain, so its structure is the one to which the parallel start relaxed. The list leaves out further states, from −1.8 up.", "The ground state's Fermi level lies less than 0.1 eV above a gap of about 0.5 eV, with 1 electron between them for every 15 atoms, and less than 0.1 eV below a gap of about 1.4 eV, with 1 hole between them for every 15 atoms. r²SCAN puts the filled 5f levels of neptunium too high and the empty ones too low, which can close a gap. Such salts are usually insulators, so the real crystal may well have a gap.", "Its bands and formation energy have no values with spin–orbit coupling, since the further runs for that didn't find the crystal's magnetic state again.", "The sizes of their spin moments in μB with the coupling, and in brackets without it, are: Np 0.46 (0.49), net 0.00 (1.00) per formula unit."]}}